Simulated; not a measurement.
{"formula": "Zr3C2P", "space_group": "P6_3/mmc", "property": "optical response and colour of a metal", "method": {"name": "r²SCAN", "program": "dft", "known_error": "In our tests on 21 metals, its reflectance near 633 nm missed the measured one by 4 percentage points in the median, but by 19 to 28 in copper, TiN and AuAl₂, and in an earlier test by 38 in VN."}, "notes": ["The spectrum is that of independent particles, without local fields or spin–orbit coupling. The free electrons' damping isn't calculated, but taken as 0.1 eV. The transitions between bands are smeared by 0.1 eV, and their lifetimes, which would smooth peaks and dips, are left out.", "A reflectance is a flat surface's at normal incidence, and the colour is that of its mirror reflection in daylight. They and ε are means over polarisations. The film is free-standing and has that mean ε, and the sunlight is AM1.5G. The sphere is far smaller than the wavelength, and a value for a range is a mean over photon energy.", "The lowest plasmon is taken as the first energy at which ε₁ rises through zero with an ε₂ under 2, or under 5 if that zero is sharp. The strongest peak of energy loss can lie far higher. Over 8 eV ε₁ often grazes zero, so the plasmon can be many eV wide, and another zero could have counted. Its energy hasn't been tested against measurement."], "structure": {"cell": {"a": 3.425, "c": 17.578}, "sites": [["Zr", "2a", 0, 0, 0], ["Zr", "4f", "1/3", "2/3", 0.1479], ["C", "4f", "1/3", "2/3", 0.5786], ["P", "2b", 0, 0, 0.25]], "relaxed_in": "r²SCAN", "starting_structure": "a calculated one from the Open Quantum Materials Database"}, "values": {"unscreened_plasma_energy_of_free_electrons_eV": 3.99, "least_unscreened_plasma_energy_over_polarisations_eV": 1.81, "polarisation_of_plasmon_and_onset": "across c", "lowest_plasmon_eV": 19.43, "interband_onset_eV": null, "reflectance_percent": {"450 nm": 42, "550 nm": 52, "633 nm": 50, "650 nm": 48}, "permittivity_at_633_nm": {"ε1": 12, "ε2": 22}, "interband_ε2": {"0.5 eV": 9.4, "0.75 eV": 6.5, "1 eV": 8.0, "1.25 eV": 12, "1.5 eV": 18, "2 eV": 24, "3 eV": 11, "5 eV": 8.6}, "colour_CIELAB": {"L*": 77, "a*": -1, "b*": 10, "C*": 10}, "sunlight_absorbed_by_an_opaque_piece_percent": 51, "daylight_through_a_10_nm_film_percent": 23, "width_of_hyperbolic_range_eV": 0.54, "absorption_of_a_small_sphere_in_water_um2_per_um3": {"400 to 700 nm": 14, "700 to 1350 nm": 6.5}, "mean_interband_ε2_from_800_to_2500_nm": 10}, "ground_state": {"method": "r²SCAN", "program": "dft", "energy_above_hull_meV_per_atom": 10, "magnetic_order": "none"}, "notes_on_the_results": {"notes": ["The free electrons' plasma energy is 3.99 eV (4.7 across c and 1.8 along c). The plasmon is given for light polarised across c, where the crystal conducts best. That polarisation's ε₁ first rises through zero at 1.15 eV, but with an ε₂ of 7.5 that is too damped to count as a plasmon. The lowest zero that is sharp, or has little loss, is the plasmon at 19.43 eV.", "Up to 8 eV, the mean ε₂ of the transitions between bands has a local peak of 26 at 2.0 eV. For light polarised across c, the ε₂ of the transitions between bands is already over 1 at 0.3 eV, the lowest energy that is looked at, so no onset is given. A clear window, in which it stays under 1 just above the plasmon, is looked for only where the plasmon lies under 5 eV.", "At 633 nm, by axis, ε is 15 + 15i across c and 6.2 + 38i along c. Depending on the polarisation, it reflects 44% across c and 61% along c, a contrast of 17 points.", "Between 0.5 and 5 eV, a small sphere of it in water absorbs with its most prominent peak at 1.10 eV, where its cross-section for each volume is 10 μm² per μm³ and ε is −2.2 + 7.8i for the polarisation that absorbs most. By 5 eV that cross-section has risen further, to 42. The sphere's plasmon needs ε₁ near −3.5 and a small ε₂.", "From 0.38 eV to 0.92 eV the crystal is hyperbolic: ε₁ is negative for one polarisation and positive for another, and in both larger in size than ε₂. The loss matters least at 0.56 eV, where ε is −54 + 24i across c and 21 + 2.4i along c. Its lower end is set by the positive ε₁, and just beyond it ε is 4.8 + 6.4i along c. Its upper end is set by the negative ε₁, and just beyond it ε is −10 + 10i across c."]}, "run_times": {"this_property": ["r²SCAN single point with independent-particle optics (12 atoms, 507 k-points, 135 bands, k·p interpolation between the k-points): 1.9 min on 4 vCPUs (AMD EPYC)."]}}